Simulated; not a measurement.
{"formula": "LiPdH2F8", "space_group": "P-1", "property": "relaxed structure and formation energy", "method": {"name": "r²SCAN+rVV10", "program": "dft", "known_error": "On molecular and organic crystals with hydrogen in our tests, none with a Hubbard U, it put 14 formation energies 0.1 eV per atom below their measured enthalpies, and made volumes 5% too small, on average. Its competing phases and elements may have used any of our builds. Put on one zero, their energies agreed within 0.13 meV per atom in nine of ten, but about one magnetic run in fifty ended in another state."}, "notes": ["A learned potential took the relaxation's first steps, and DFT finished it. No distortion of lower symmetry was looked for, except any that an order of spins or orbitals brings, so the crystal may be unstable against one.", "The hull is built from a list of measured and predicted phases of these elements, in the same method. Most of those were relaxed by a learned potential and then loosely by DFT, which in a few left the potential's cell as it was.", "In our tests the cohesive energies of 22 transition metals missed by 0.4 eV per atom on average, and a compound carries its elements' errors in proportion.", "A label such as F1 counts that element's sites, in the structure's order.", "Through its 6 F, Li shares edges with 2 Pd. Through its 6 F, Pd shares edges with 2 Li.", "Our list of phases has no other structure of this formula, so none was compared.", "Without a U, the gap in r²SCAN+rVV10 of a compound with moments on an open d shell can be several times too narrow.", "r²SCAN+rVV10 can choose the wrong magnetic order, or give one to a crystal that really has none."], "caution": "Some of these results are doubtful; see the notes after them.", "values": {"formation_energy_eV_per_atom": -1.705, "energy_above_hull_meV_per_atom": 27, "cohesive_energy_eV_per_atom": 3.19, "band_gap_eV": 0.2, "gap_is_direct": false, "least_direct_gap_eV": 0.25, "density_g_per_cm3": 3.48, "volume_Å3_per_atom": 10.62, "magnetic_order": "ferromagnetic", "kind_of_order_is_decided_in_this_method": false, "net_moment_μB_per_formula_unit": 1.0, "dimensions_of_bonding": 1, "is_polar": false, "nearest_neighbours_Å": {"H–F": 0.95, "Pd–F": 1.85, "Li–F": 1.93}, "neighbours": {"Li": "6 F (2 at 1.93, 2 at 2.01 and 2 at 2.11 Å) [LiF₆ octahedron, angles 77 to 103°]", "Pd": "6 F (2 at 1.85, 2 at 1.87 and 2 at 1.91 Å) [PdF₆ octahedron, angles 85 to 95°]", "H": "1 F at 0.95 Å, facing 1 F at 1.60 Å (F–H···F 164°)", "F1": "1 H at 1.60 Å (bonded to another atom), 1 Pd at 1.91 Å and 1 Li at 2.11 Å", "F2": "1 Pd at 1.87 Å and 1 Li at 2.01 Å", "F3": "1 Pd at 1.85 Å", "F4": "1 H at 0.95 Å and 1 Li at 1.93 Å"}, "shortest_distances_of_other_pairs_Å": {"Li–Pd": 3.01}, "lowest_mixture_of_other_formulas": [{"formula": "LiPdF6", "space_group": "R-3", "share_of_atoms": 0.667, "formation_energy_eV_per_atom": -1.759, "structure_is_by_analogy": true}, {"formula": "HF", "space_group": "Cmc2_1", "share_of_atoms": 0.333, "formation_energy_eV_per_atom": -1.678, "structure_is_from": "our own calculations"}], "energy_above_that_mixture_meV_per_atom": 27}, "structure": {"cell": {"a": 4.465, "b": 4.8, "c": 6.017, "alpha": 81.35, "beta": 89.01, "gamma": 89.14}, "sites": [["Li", "1a", 0, 0, 0], ["Pd", "1b", 0, 0, 0.5], ["H", "2i", 0.2534, 0.4961, 0.8522], ["F", "2i", 0.2344, 0.8225, 0.7463], ["F", "2i", 0.2329, 0.8602, 0.2786], ["F", "2i", 0.2346, 0.3192, 0.474], ["F", "2i", 0.2587, 0.3233, 0.9528]], "relaxed_in": "r²SCAN+rVV10", "before_relaxation": {"source": "a calculated one from the Alexandria database", "space_group": "P-1", "cell": {"a": 4.675, "b": 4.94, "c": 6.238, "alpha": 79.52, "beta": 89.63, "gamma": 87.53}, "sites": [["Li", "1a", 0, 0, 0], ["Pd", "1b", 0, 0, 0.5], ["H", "2i", 0.2411, 0.4968, 0.8488], ["F", "2i", 0.2261, 0.8123, 0.7495], ["F", "2i", 0.2258, 0.8552, 0.2855], ["F", "2i", 0.2329, 0.3088, 0.4715], ["F", "2i", 0.2527, 0.3172, 0.9426]]}}, "notes_on_the_results": {"notes": ["The strongest bonds, judged by their lengths, form chains, and the shortest contact between those is H–F at 1.60 Å. Between atoms other than H it is F–F at 2.53 Å.", "The formation energy is relative to bcc Li, fcc Pd (ferromagnetic in r²SCAN+rVV10, unlike the real metal; the moments lower that metal by about 10 meV per Pd atom), H₂ molecules and F₂ molecules.", "The magnetic order is undecided, since the lowest states are too close to rank with confidence.", "The band gap is indirect, from a point near k = (0, 0.31, 0.1) to the zone-boundary point k = (0.5, 0, 0.5). Both edges of the gap belong to the minority spin. The least direct gap within one spin lies at the zone-boundary point k = (0.5, 0, 0.5). Here k is in the reciprocal axes of the conventional cell."]}, "run_times": {"relaxation_and_ground_state": ["The learned potential PET-MAD, first guess at the structure, which DFT may not use (12 atoms): 9 s on 4 vCPUs (AMD EPYC).", "r²SCAN+rVV10 single point, 14 runs: from 4 s (12 atoms, 144 k-points, light settings) to 17 s (48 atoms, 40 k-points, spin-polarised, light settings) on 16 vCPUs (Intel Xeon), summing to 2.0 min.", "r²SCAN+rVV10 relaxation, 4 runs (spin-polarised): from 12 s (12 atoms, 288 k-points, 2 steps) to 23 s (24 atoms, 160 k-points, 2 steps) on 16 vCPUs (Intel Xeon), summing to 69 s.", "r²SCAN+rVV10 single point with band energies, 2 runs (12 atoms, 320 k-points, spin-polarised): 9 s (bands at 82 k-points) and 18 s (bands at 492 k-points) on 16 vCPUs.", "Together these used 59 vCPU-minutes."]}}